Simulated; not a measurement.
{"material": "amorphous Ge₄₇Se₂₈Te₂₅", "family": "infrared chalcogenide glasses", "design": {"base": "Ge", "second": "Te", "second_percent": 25, "third": "Se", "third_percent": 28, "fourth": null, "fourth_percent": 0}, "nominal_atomic_percent": {"Ge": 47.0, "Se": 28.0, "Te": 25.0}, "method": "One cell of this glass, which learned potentials quenched from the melt and DFT then relaxed. One cell's values scatter about the glass's. The melts were cooled under a load, which was chosen to bring six trial glasses near their measured densities. So fast a quench leaves more disorder than a real glass has, and the composition may really crystallise or unmix. VASP then calculated the cells in r²SCAN+rVV10 at one k-point, without spin. A cell counts as relaxed if no force is over 0.15 eV/Å. A learned potential proposes how the ions follow a strain or a field, and directions in which it slides are pinned. That can leave one cell's modulus a fifth too high. The moduli are Voigt's averages, an upper bound. Neighbours are counted within 0.4 Å of the sum of their covalent radii but not across four-membered rings, and their means are over the atoms. The mean bond length averages each kind of bond's median. The formation energy is from the elements' crystals and molecules, whose runs had their own cutoff and k-meshes, with no correction. The electrons' responses are plain r²SCAN's. The spectrum is of independent electrons on a finer mesh, with the empty bands raised by HSE06's shift. Tauc's line is fitted where α is 100,000 to 400,000 per cm. The index is at 1550 nm, from that spectrum alone. The index leaves out the defects' absorption, below the Tauc gap or under 0.25 eV in r²SCAN. A nearly gapless cell's index can be a fifth from the others'.", "check_against_measurements": {"summary": "Against measurements on chalcogenide films and glasses, this method's mean error, and its root-mean-square error in a change, were: density 3% low and 4% (32 cases, and 1 with no value); Young's modulus 14% low and 20% (32 cases); index 7% high and 11% (18 cases); dielectric constant κ 4% high and 24% (8 cases, and 2 with no value); Tauc gap 22% low and 29% (27 cases). Over amorphous materials of all sorts, they were 1% high and 2% for 50 bond lengths, and 1% high and 13% for 53 coordination numbers. Between like materials the Tauc gap did no better than predicting no change. There were too few cases to judge dielectric constant κ. No formation energy or thermal conductivity was compared.", "properties": {"density": {"bar": "met", "least_change_taken_as_resolved": "10%"}, "Young's modulus": {"bar": "missed, with an error in a change of 20%, against a bar of 13% and 44% for predicting no change", "least_change_taken_as_resolved": "22%"}, "refractive index": {"bar": "missed, with an error in a change of 11%, against a bar of 3.5% and 22% for predicting no change", "least_change_taken_as_resolved": "13%"}, "mean bond length": {"bar": "missed, with an error in a change of 2.7% among films, against a bar of 2% and 22% for predicting no change", "least_change_taken_as_resolved": "4%"}, "mean coordination number": {"bar": "missed, with an error in a change of 13% (15% among films), against a bar of 10% and 69% for predicting no change", "least_change_taken_as_resolved": "17%"}}, "failed": {"Tauc gap, between like materials": "an error in a change of 29%, against a bar of 9% and 24% for predicting no change"}}, "doubts": ["Its gap in r²SCAN is under 0.25 eV on the spectrum's finer mesh, and defect levels often inflate such a cell's ε∞, which here is 14.0."], "atoms_in_the_cell": {"Ge": 47, "Se": 28, "Te": 25}, "density_g_per_cm3": 5.16, "youngs_modulus_gpa": 26.029, "mean_coordination": 2.94, "mean_bond_length_angstrom": 2.63, "formation_energy_ev_per_atom": -0.036, "static_dielectric_constant": 23.64, "refractive_index": 4.136, "tauc_gap_ev": 0.69, "bulk_modulus_gpa": 18.866, "shear_modulus_gpa": 10.247, "electronic_dielectric_constant": 13.963, "hse06_gap_between_levels_at_gamma_ev": 0.635, "failures": [], "structure_from_the_learned_potential": {"cubic_cell_side_angstrom": 14.092, "positions_angstrom": {"Ge": [[2.239, 1.231, 5.108], [9.799, 8.852, 13.427], [2.579, 0.623, 8.336], [11.043, 9.103, 9.857], [1.387, 10.387, 12.596], [7.545, 2.344, 11.094], [8.426, 0.562, 13.904], [10.359, 13.065, 3.013], [11.665, 5.227, 13.852], [6.08, 5.529, 3.691], [10.513, 0.078, 6.207], [1.056, 7.606, 6.972], [12.734, 6.127, 1.808], [10.641, 10.558, 7.739], [8.829, 7.797, 3.458], [0.963, 9.973, 6.036], [3.028, 12.461, 9.199], [12.531, 13.35, 13.953], [2.674, 5.167, 9.394], [4.744, 1.974, 7.661], [3.772, 8.129, 10.566], [7.729, 12.638, 8.909], [3.297, 11.79, 4.228], [7.463, 8.695, 9.757], [4.506, 0.847, 12.565], [9.192, 10.152, 4.513], [7.905, 7.6, 7.051], [2.573, 5.328, 4.619], [3.839, 8.411, 3.673], [1.317, 10.985, 1.532], [3.872, 3.629, 1.012], [7.678, 2.738, 1.138], [12.354, 3.798, 10.332], [1.212, 1.755, 10.061], [1.024, 6.736, 1.129], [12.106, 9.918, 13.702], [12.462, 8.163, 4.621], [1.342, 9.153, 10.264], [5.202, 14.055, 2.243], [8.369, 2.216, 7.844], [11.544, 2.563, 2.335], [1.385, 1.573, 2.808], [5.103, 11.393, 11.717], [9.625, 3.96, 5.203], [6.427, 5.391, 8.855], [7.142, 6.409, 0.086], [13.981, 2.263, 13.09]], "Se": [[6.16, 6.995, 10.97], [2.635, 6.152, 11.516], [1.055, 12.296, 3.705], [9.467, 7.293, 9.282], [12.286, 4.458, 3.517], [8.183, 11.969, 3.387], [2.911, 12.695, 11.6], [8.422, 4.187, 9.916], [0.81, 0.27, 6.738], [0.313, 5.808, 5.574], [5.596, 2.471, 2.558], [6.467, 7.856, 4.578], [11.4, 8.054, 2.327], [2.198, 2.58, 12.03], [13.027, 1.322, 10.844], [13.174, 0.839, 2.763], [3.443, 10.02, 5.835], [10.898, 2.942, 0.07], [4.559, 3.651, 9.58], [12.738, 11.329, 1.465], [10.039, 6.517, 12.628], [9.354, 0.968, 11.714], [8.312, 10.174, 6.853], [13.555, 4.722, 12.378], [10.73, 2.483, 7.106], [1.741, 3.933, 2.495], [10.06, 12.962, 0.451], [3.053, 3.278, 6.006]], "Te": [[10.182, 6.766, 5.79], [7.738, 8.983, 0.948], [4.453, 13.916, 5.207], [13.636, 7.503, 9.165], [8.857, 10.343, 11.423], [8.481, 5.252, 2.275], [2.775, 0.272, 0.988], [0.482, 3.85, 8.629], [0.816, 11.141, 8.592], [6.049, 3.326, 12.961], [5.177, 11.002, 8.827], [11.719, 10.823, 5.247], [6.289, 13.081, 13.793], [7.786, 13.869, 6.481], [3.552, 6.775, 7.543], [13.891, 8.098, 13.172], [4.607, 6.307, 1.381], [3.945, 9.251, 13.035], [9.357, 1.557, 3.377], [4.456, 10.706, 2.216], [7.058, 3.832, 6.119], [12.513, 11.629, 11.802], [5.991, 0.531, 9.973], [10.886, 12.991, 8.658], [1.0, 8.698, 2.985]]}}, "structure_relaxed_by_dft": {"cubic_cell_side_angstrom": 14.156, "positions_angstrom": {"Ge": [[2.261, 1.347, 5.058], [9.772, 8.863, 13.538], [2.6, 0.708, 8.392], [11.111, 9.159, 10.019], [1.294, 10.459, 12.599], [7.663, 2.336, 11.212], [8.331, 0.383, 13.904], [10.326, 13.09, 3.03], [11.604, 5.232, 13.926], [6.056, 5.576, 3.862], [10.772, 0.126, 6.243], [1.104, 7.631, 6.988], [12.754, 6.159, 1.749], [10.796, 10.635, 7.866], [8.731, 7.908, 3.556], [0.867, 9.952, 5.932], [3.191, 12.553, 8.972], [12.42, 13.386, 13.991], [2.745, 5.188, 9.428], [4.755, 2.044, 7.728], [3.803, 8.096, 10.897], [7.756, 12.746, 8.908], [3.289, 11.782, 4.18], [7.417, 8.719, 9.872], [4.6, 0.643, 12.41], [9.131, 10.245, 4.64], [8.078, 7.629, 7.219], [2.497, 5.403, 4.602], [3.847, 8.407, 3.519], [1.21, 11.119, 1.469], [3.916, 3.676, 1.055], [7.637, 2.721, 1.299], [12.394, 3.831, 10.322], [1.185, 1.763, 10.155], [0.98, 6.74, 0.913], [12.073, 9.949, 13.79], [12.472, 8.168, 4.625], [1.475, 9.324, 10.224], [5.199, 0.168, 2.325], [8.743, 2.154, 8.073], [11.527, 2.58, 2.338], [1.315, 1.646, 2.768], [5.176, 11.108, 11.702], [9.81, 4.02, 5.302], [6.572, 5.347, 8.937], [7.175, 6.343, 0.135], [13.974, 2.317, 13.173]], "Se": [[6.093, 7.127, 11.227], [2.578, 6.118, 11.6], [1.031, 12.297, 3.719], [9.489, 7.342, 9.386], [12.395, 4.475, 3.47], [8.142, 12.029, 3.417], [3.117, 12.564, 11.392], [8.518, 4.29, 10.213], [0.837, 0.455, 6.736], [0.286, 5.779, 5.686], [5.502, 2.658, 2.773], [6.481, 7.91, 4.729], [11.383, 8.037, 2.333], [2.132, 2.513, 12.164], [13.028, 1.365, 10.891], [13.168, 0.843, 2.709], [3.337, 9.976, 5.754], [10.804, 2.97, 0.071], [4.615, 3.672, 9.681], [12.775, 11.379, 1.464], [10.044, 6.57, 12.672], [9.392, 0.797, 11.724], [8.441, 10.254, 7.091], [13.505, 4.765, 12.442], [11.064, 2.559, 7.129], [1.716, 4.015, 2.45], [10.008, 12.86, 0.485], [3.354, 3.331, 5.78]], "Te": [[10.335, 6.79, 5.874], [7.638, 8.952, 0.902], [4.429, 13.981, 5.085], [13.83, 7.595, 9.233], [8.912, 10.353, 11.504], [8.417, 5.224, 2.397], [2.784, 0.323, 1.035], [0.543, 3.869, 8.662], [0.915, 11.256, 8.471], [6.048, 3.156, 13.071], [5.358, 11.408, 8.166], [11.724, 10.838, 5.285], [6.147, 12.85, 13.641], [8.0, 14.076, 6.519], [3.606, 6.828, 7.602], [13.893, 8.205, 13.121], [4.679, 6.337, 1.422], [3.725, 9.309, 13.297], [9.402, 1.529, 3.472], [4.581, 10.765, 2.203], [7.285, 3.864, 6.446], [12.439, 11.658, 11.838], [6.073, 0.621, 9.909], [11.143, 13.078, 8.69], [1.069, 8.687, 2.773]]}}, "run_times": ["melt and quench on a learned NEP in LAMMPS, and an anneal on PET-MAD-S 1.6, 6 runs (100 atoms): 1,169 to 1,433 s each on 4 vCPUs (AMD EPYC).", "r²SCAN+rVV10 relaxation in VASP, 6 runs (100 atoms): 420 to 2,154 s each on 16 vCPUs (AMD EPYC, Intel Xeon).", "r²SCAN response to a field in VASP, with no result, 2 runs: 71 to 86 s each on 16 vCPUs (AMD EPYC, Intel Xeon).", "r²SCAN+rVV10 elastic constants in VASP, 6 runs (100 atoms): 678 to 1,641 s each on 16 vCPUs (AMD EPYC, Intel Xeon).", "HSE06 levels in VASP, 4 runs (100 atoms): 171 to 275 s each on 16 vCPUs (AMD EPYC, Intel Xeon).", "r²SCAN optical spectrum in VASP, 4 runs (100 atoms): 574 to 802 s each on 16 vCPUs (AMD EPYC).", "r²SCAN response to a field in VASP, 2 runs (100 atoms): 1,904 to 4,214 s each on 16 vCPUs (AMD EPYC).", "r²SCAN+rVV10 force constants in VASP, 2 runs (100 atoms): 427 to 627 s each on 16 vCPUs (AMD EPYC, Intel Xeon)."]}